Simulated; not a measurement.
{"formula": "(H3O)Fe(AsF6)2F", "space_group": "Pnma", "property": "orbital make-up of the electronic states", "method": {"name": "r²SCAN+U+rVV10 (U = 2.5 eV on Fe), with Löwdin's projections of the states", "program": "our DFT code", "known_error": "In our tests on eleven compounds of Cr to Ni, VASP's U, which acts on other orbitals than our DFT code's, gave the d states 1 to 9 points more of the valence edge, in one made the lowest empty state another band's, and moved the d states' centre up by up to 0.4 eV and the anion's p down by up to 0.6 in the five where those were compared, while another choice of orbitals often changes a share by 10 to 60% of itself."}, "notes": ["Our DFT code projects the states on free atoms' orbitals, made orthogonal by Löwdin's method, and our own script averages over energy, so counts and shares are approximate.", "A shell's centre is the mean energy of the middle 80% of its filled states, over all its element's atoms, and its marks are the means around their 10% and 90% points. Its count includes its share of the bonds, so a formally empty shell has one too.", "Energies are from the valence-band top, and states are counted down to −12 eV, or −17 for As 4s. A shell may have gaps between its marks, so its centre is a mean and needn't be a level. Weight in a distant band can pull a mark far out, and the centre too.", "The U lowers the filled states of the shell that it acts on and raises the empty ones, so these figures depend on its size.", "The shares of the highest filled and the lowest empty state are means over any states that are degenerate with them. Those within 0.3 eV can differ, since a flatter band nearby can outweigh that state.", "The rest of the states lies in shells that aren't named, such as most elements' outer s, or in no orbital, as between the atoms. Most metals' empty p shells aren't projected on, so their neighbours' counts and shares take in part of that weight.", "The remaining notes are on the crystal's structure and ground state.", "In our tests on five chlorides and bromides, the gap in r²SCAN with a U was up to 1.5 eV too narrow. We have tested no fluoride, whose gap may be several eV too narrow.", "r²SCAN+U+rVV10 can choose the wrong magnetic order, or give one to a crystal that really has none."], "caution": "Some of these results are doubtful; see the notes after them.", "values": {"filled_shells": {"Fe 3d": {"electrons_per_atom": 6.1, "centre_eV": -3.01, "lower_mark_eV": -6.3, "upper_mark_eV": -0.2}, "H 1s": {"electrons_per_atom": 0.3, "centre_eV": -10.69, "lower_mark_eV": -10.8, "upper_mark_eV": -9.1}, "As 4s": {"electrons_per_atom": 0.6, "centre_eV": -12.07, "lower_mark_eV": -12.4, "upper_mark_eV": -11.5}, "As 4p": {"electrons_per_atom": 0.9, "centre_eV": -8.21, "lower_mark_eV": -8.6, "upper_mark_eV": -7.0}, "O 2p": {"electrons_per_atom": 4.9, "centre_eV": -8.29, "lower_mark_eV": -10.8, "upper_mark_eV": -4.8}, "F 2p": {"electrons_per_atom": 5.5, "centre_eV": -5.28, "lower_mark_eV": -8.0, "upper_mark_eV": -3.8}}, "shares_within_0.3_eV_of_the_valence_band_top_percent": {"Fe 3d": 96, "F 2p": 4}, "shares_within_0.3_eV_of_the_conduction_band_bottom_percent": {"As 4s": 39, "F 2p": 30, "H 1s": 6, "Fe 3d": 4, "the rest": 20}, "shares_of_the_highest_filled_state_percent": {"Fe 3d": 96, "F 2p": 4}, "shares_of_the_lowest_empty_state_percent": {"As 4s": 38, "F 2p": 27, "H 1s": 7, "Fe 3d": 3, "the rest": 24}}, "structure": {"cell": {"a": 12.222, "b": 7.168, "c": 10.373}, "sites": [["Fe", "4a", 0, 0, 0], ["H", "4c", 0.1661, 0.25, 0.4354], ["H", "8d", 0.1529, 0.1353, 0.5738], ["As", "4c", 0.3462, 0.25, 0.2514], ["As", "4c", 0.4038, 0.25, 0.7833], ["O", "4c", 0.1771, 0.25, 0.5301], ["F", "4c", 0.0447, 0.25, 0.7374], ["F", "4c", 0.0542, 0.25, 0.0125], ["F", "4c", 0.2065, 0.25, 0.2856], ["F", "4c", 0.2642, 0.25, 0.7929], ["F", "4c", 0.4835, 0.25, 0.2223], ["F", "8d", 0.1047, 0.5794, 0.1589], ["F", "8d", 0.0846, 0.5759, 0.3969], ["F", "8d", 0.137, 0.5791, 0.8725], ["F", "8d", 0.1759, 0.578, 0.6376]], "relaxed_in": "r²SCAN+U+rVV10 (U = 2.5 eV on Fe)", "starting_structure": "a calculated one from the Materials Project"}, "ground_state": {"method": "r²SCAN+U+rVV10", "program": "our DFT code", "energy_above_hull_meV_per_atom": 28, "magnetic_order": "antiferromagnetic"}, "notes_on_the_results": {"notes": ["What a shell has below the lowest energy that is counted, as in the 2s bands of N, O and F, is left out, so its count can be short. That limit may run through a band here, so the marks and centres of H 1s and O 2p may depend on it.", "The remaining notes are on the crystal's structure and ground state.", "The crystal's relaxation moved far from the starting structure.", "The electrons with a U may settle in several states, and this is the lowest that a search found in this cell."]}, "run_times": {"this_property": ["Our DFT code, r²SCAN+U+rVV10 single point with density of states (80 atoms, 36 k-points, 240-point k-mesh for the density of states, spin-polarised): 9.8 min on 16 vCPUs (AMD EPYC)."]}}